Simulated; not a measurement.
{"formula": "Ba2YTaO6", "space_group": "I4/m", "property": "point defect", "of": {"defect": "Ta on Y's site"}, "method": {"name": "HSE06 supercell at one k-point, with the atoms held where r²SCAN left them after a search in PBEsol, and corrected for its size", "program": "VASP 6.6.1, with our DFT code for the band gap and the permittivities, and pydefect 0.10.1 for the correction"}, "notes": ["Charges from +2 to −4 were calculated, in a supercell of 60 atoms whose images lie 10.3 Å apart. There, at one mean-value k-point, away from Γ, VASP relaxed 24 defect structures with PBEsol, and then, with r²SCAN, the best at each charge that the defect held. A relaxation stops, often at its first step in the second functional, once it is predicted to gain under 4 meV more in the first or 8 meV in the second, and that gain is counted. One that runs out of steps may have up to 50 meV left. The size correction (after Kumagai and Oba) uses a static permittivity of 34 to 36 by axis.", "Where Ta has a partly filled d or f shell, its levels are less sure, since its structures and spins come from semilocal functionals, and a hybrid too can misplace such a shell.", "Each charge's spin was chosen at a k-point that splits degenerate levels, and in PBEsol unless another came close there, so a higher one may be the true one. Only the nearest neighbours are listed, so longer bonds may be left out.", "In such a compound of Ta, HSE06's gap may be too wide as well as too narrow, and the levels' depths err with it.", "The remaining notes are on the crystal's structure and ground state.", "In a wide-gap oxide of Ti, V, Nb, Ta, Mo or W, the gap in r²SCAN is typically 0 to 15% below the measured edge of absorption, by our tests."], "values": {"host_band_gap_eV": 5.06, "stable_charges": null, "transition_levels": [{"charges": "+2/-1", "above_valence_band_eV": null, "below_conduction_band_eV": null}]}, "structure": {"cell": {"a": 5.965, "c": 8.48}, "sites": [["Ba", "4d", 0, 0.5, 0.25], ["Y", "2a", 0, 0, 0], ["Ta", "2b", 0, 0, 0.5], ["O", "4e", 0, 0, 0.2645], ["O", "8h", 0.2394, 0.29, 0]], "relaxed_in": "r²SCAN", "starting_structure": "a calculated one from the Materials Project"}, "ground_state": {"method": "r²SCAN", "program": "our DFT code", "energy_above_hull_meV_per_atom": 0, "magnetic_order": "none"}, "notes_on_the_results": {"notes": ["VASP then ran HSE06 on five of the defect's structures and on the perfect cell, with the atoms held. Those are the states that were stable in r²SCAN or might become so, with any other spin that lay lowest in PBEsol but that neither of the two could hold, and the hybrid hasn't tested any other charge. The valence-band top is the perfect cell's highest level, moved by r²SCAN's step from its k-point to the true top, and the gap of 5.1 eV is HSE06's by our DFT code. These values leave out spin–orbit coupling, which narrows the ground state's gap by 0.07 eV.", "As the Fermi level rises through the gap, the defect's charge seems to go from +2 to −1. (+2/−1) isn't settled: at a charge of +1, the study in r²SCAN, with self-interaction taken out, traps its electron, and the hybrid binds it less than that study does, and by under 0.6 eV if at all, on a structure from that study. Whatever that state's energy, the charges +2 and 0 cross 4.91 eV above the valence-band top and 0.16 eV below the conduction-band bottom. The charge of −1 may not be stable at all, since the state at a charge of +1 may lie lower.", "Counting from the valence-band top, the study from r²SCAN's energies, in the same gap, has (+2/+1) at 4.62 eV; (+1/−1) at 4.87 eV. That study's energy at a charge of +1 isn't plain r²SCAN's, whose self-interaction tends to spread a carrier. The trapped electron's energy is taken from its orbital, as calculated in the same structure without that carrier.", "At a charge of +2, it has 6 O at 2.02 Å, where Y had 6 O at 2.24 Å. At a charge of −1, with three unpaired electrons and 47% of the atoms' spin on one Ta, it has 6 O at 2.12 Å, where Y had 6 O at 2.24 Å.", "With self-interaction taken out, the study in r²SCAN traps an electron 0.44 eV from the conduction-band bottom, at a charge of +1. Methods can differ by half an eV or more on such a carrier, even on one structure.", "These further numbers aren't settled. A state at a charge of +1 isn't counted, since a carrier is bound less than in r²SCAN with its self-interaction taken out. If it is counted, then by HSE06's own states, at +2, +1, 0 and −1, (+2/−1) lies 0.19 eV below the conduction-band bottom, and the metastable (+2/+1) lies 0.19 eV below the conduction-band bottom."], "on_the_method": {"known_error": "This sort of defect wasn't checked systematically, but donors' levels deeper than 0.1 eV were 0.3 eV from measured ones on average, and anion vacancies' 0.5 eV."}}, "run_times": {"this_property": ["Our DFT code, HSE06 single point with band energies (10 atoms, 4×4×4 k-mesh, bands at 2 k-points): 33 s on 16 vCPUs (Intel Xeon).", "Our DFT code, r²SCAN single point with band energies (10 atoms, 5×5×5 k-mesh, bands at 4 k-points): 14 s on 4 vCPUs (Intel Xeon).", "Our DFT code, r²SCAN DFPT Γ-point phonons, permittivity and Born charges with their ground state (10 atoms, 4×4×4 k-mesh, further k-points of its own for the field's response): 20 s on 16 vCPUs (AMD EPYC).", "pydefect, finite-size charge corrections, 34 runs: 1 to 3 s each on 4 vCPUs (AMD EPYC), summing to 74 s.", "Its runs, timed or not, include those on the perfect crystal, and the semilocal search for the defect's structures."]}}